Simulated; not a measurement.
{"formula": "BaCu2GeS4", "space_group": "P3_121", "property": "the band gap in LAK, TASK, mTASK or HLE17, semilocal stand-ins for a hybrid", "method": {"name": "a meta-GGA made for gaps, starting from the crystal as relaxed in r²SCAN", "program": "VASP 6.6.1", "settings": {"functional": "LAK"}, "run_in": "LAK", "in_general": "Each meta-GGA is self-consistent on the ground state's structure and magnetic order, without spin–orbit coupling. Against measured gaps, our mean signed errors for s–p semiconductors and for insulators over 4.5 eV were: TASK +0.1 and −0.5 eV, mTASK +0.4 and +0.5, LAK −0.2 and −2.4, HLE17 −0.3 and −1.7, and r²SCAN −0.6 and −2.5. All were low for oxides with empty d shells, and TASK averaged −0.7 in oxides and fluorides. VASP gives the levels, and our own scripts find the band edges. Any check in GPAW calls Libxc through a wrapper of our own for LAK and HLE17, and makes some of its PAW files afresh."}, "values": {"band_gap_in_LAK_in_eV": 1.7, "excess_of_the_least_direct_gap_over_the_band_gap_in_LAK_in_eV": 0.03}, "structure": {"cell": {"a": 6.229, "c": 15.446}, "sites": [["Ba", "3a", 0.4318, 0, "1/3"], ["Cu", "6c", 0.0684, 0.4218, 0.4221], ["Ge", "3b", 0.2886, 0, "5/6"], ["S", "6c", 0.0461, 0.5306, 0.0528], ["S", "6c", 0.0944, 0.7632, 0.498]], "relaxed_in": "r²SCAN", "starting_structure": "a measured one from the Crystallography Open Database"}, "notes_on_the_results": {"notes": ["Band gap in LAK, by VASP, on the structure that r²SCAN gave: 1.70 eV, indirect, from a point near k = (0, 0, 0.19) to K. The least direct gap is 1.72 eV, at Γ. Here k is in the reciprocal axes of the conventional cell.", "Band gap in r²SCAN itself, by our DFT code in the ground state: 1.46 eV, direct, at Γ."], "on_the_method": {"caveats": ["It was published in P3₁, but has P3₁21 within 0.1 Å."]}}, "run_times": {"this_calculation": ["VASP, LAK ground state and band-edge search (24 atoms, 36 k-points): 37 min on 16 vCPUs (Intel Xeon)."]}}